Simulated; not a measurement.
{"formula": "NaAcW2O8", "space_group": "I-4", "property": "electric field gradients and quadrupole couplings", "method": {"name": "r²SCAN", "program": "dft", "known_error": "In our tests on 74 crystals, 83 quadrupole couplings of various elements lay typically 10% from the measured ones, and within 25% four times in five, though small ones can be far off."}, "notes": ["The gradients are for atoms at rest. Vzz is the tensor's principal value of largest size. A coupling is the size of eQVzz/h, for the isotope's tabulated quadrupole moment Q (Stone, IAEA, INDC(NDS)-0833, 2021). A site's number counts its element's sites in the structure's order.", "Spin–orbit coupling is left out, which can move the gradients at and beside W. In our tests it moved some heavy elements' by next to nothing, and Bi's in Bi₂Se₃ by over half.", "The remaining notes are on the crystal's structure and ground state.", "In a wide-gap oxide of Ti, V, Nb, Ta, Mo or W, the gap in r²SCAN is typically 0 to 15% below the measured edge of absorption, by our tests."], "structure": {"cell": {"a": 5.454, "c": 11.811}, "sites": [["Na", "2a", 0, 0, 0], ["Ac", "2c", 0, 0.5, 0.25], ["W", "2b", 0, 0, 0.5], ["W", "2d", 0, 0.5, 0.75], ["O", "8g", 0.1426, 0.2299, 0.4151], ["O", "8g", 0.1406, 0.7362, 0.8324]], "relaxed_in": "r²SCAN", "starting_structure": "a calculated one from the Alexandria database"}, "values": {"sites": {"Na": {"Vzz_1e21_V_per_m2": -0.32, "asymmetry": 0.0, "Vzz_axis": "along c", "isotope": "23Na", "quadrupole_coupling_size_MHz": 0.798, "highest_NQR_line_MHz": 0.399}, "Ac": {"Vzz_1e21_V_per_m2": -17.1, "asymmetry": 0.0}, "W1": {"Vzz_1e21_V_per_m2": 6.76, "asymmetry": 0.0}, "W2": {"Vzz_1e21_V_per_m2": 16.3, "asymmetry": 0.0}, "O1": {"Vzz_1e21_V_per_m2": 2.17, "asymmetry": 0.43, "isotope": "17O", "quadrupole_coupling_size_MHz": 1.35, "highest_NQR_line_MHz": 0.391}, "O2": {"Vzz_1e21_V_per_m2": 2.14, "asymmetry": 0.28, "isotope": "17O", "quadrupole_coupling_size_MHz": 1.33, "highest_NQR_line_MHz": 0.392}}}, "ground_state": {"method": "r²SCAN", "program": "dft", "energy_above_hull_meV_per_atom": 0, "magnetic_order": "none"}, "notes_on_the_results": {"notes": ["We haven't compared a gradient at Ac, W1 and W2 with measurement, so the known error doesn't cover it."]}, "run_times": {"this_property": ["r²SCAN single point with electric field gradients (12 atoms, 200 k-points): 23 s on 4 vCPUs (Intel Xeon)."]}}